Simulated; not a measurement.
{"material": "amorphous Ti₈₈Sr₁₂ oxide", "nominal_atomic_percent": {"O": 65.28, "Sr": 4.17, "Ti": 30.56}, "how_its_cells_were_made": "The learned potential PET-MAD-S 1.6 cooled 6 melts of about 99 atoms (starting temperature 2900 to 3300 K) at 64 to 73 K/ps, with its pressure corrected to DFT's, to 45% of their starting temperature, and then to 300 K in a few ps. VASP, in r²SCAN+rVV10 without spin, then relaxed each glass's atoms and volume at 0 K. Springs kept the hot anions from pairing. So fast a quench leaves more disorder than a real glass has, and the composition may really crystallise or unmix.", "cells": 6, "density": {"method": "The volume that VASP's r²SCAN+rVV10 gave after the learned potential's quench.", "known_error": "It was 4% from the measured density (root mean square) in 45 oxide glasses and dense films.", "g_per_cm3": 4.05}, "thermal_conductivity": {"method": "Calculated by the harmonic theory of Allen and Feldman, in r²SCAN+rVV10 without spin, by our plane-wave PAW DFT code. That relaxed each cell's atoms again at its volume, to 0.003 eV/Å, and found its force constants by perturbation theory, at 500 eV and Γ. They were interpolated to 4×4×4 wavevectors, with the long-ranged forces of the Born charges. A mode's diffusivity sums its couplings to the others by the heat flux, and we gave that sum's delta function a Gaussian's standard deviation of 1.2 meV, which is four spacings of the lower half of the modes. The modes have Bose–Einstein statistics, and the structure is frozen at every temperature. Anharmonicity, the long free paths of sound waves, any electrons' heat and a film's interfaces are left out.", "known_error": "It usually reads low, and it failed its check on films. For about 55 bulk oxide glasses at room temperature, it gave a median 0.8 of the measured value, and 0.65 to 1.1 for eight in ten. About a quarter of those were measured as diffusivities, which we multiplied by our own heat capacities. For 19 oxide and nitride films the median was 0.8 too, but that range was 0.5 to 1.6, and it predicted the changes between one laboratory's films no better than assuming none. In–Zn and In–Ga–Zn oxides read 0.45 to 0.75, and no oxide of Hf or Zr could be checked. Other temperatures are nearly unchecked, and the cold values can be much lower still, as Si₃N₄'s was at 100 K.", "numerical_tests": "In tests on three to fourteen oxide cells each, other k-points, a higher cutoff or HSE06 moved the value at 300 K by under 2%. Twice the atoms moved Al₂O₃'s by 2%, and SiO₂'s by −1 ± 8%. VASP's force constants, with our own sum, agreed within 3% in two cells.", "cautions": ["Some of these results are doubtful; see the notes after them."], "at_300_k_w_per_m_k": 1.11, "its_standard_error_over_the_cells": 0.02, "by_cell_at_300_k_w_per_m_k": {"1": 1.05, "2": 1.13, "3": 1.08, "4": 1.18, "5": 1.12, "6": 1.09}, "thermal_diffusivity_at_300_k_mm2_per_s": 0.429, "by_temperature_w_per_m_k": {"100 K": 0.503, "150 K": 0.734, "200 K": 0.903, "250 K": 1.02, "300 K": 1.11, "400 K": 1.22, "500 K": 1.28, "600 K": 1.31}, "notes_on_the_results": {"cautions": ["In cells 1 and 4, some interpolated modes away from Γ are imaginary, and are left out.", "In cell 4, halving or doubling the Gaussian changes the value at 100 K by 12%."]}}, "minimum_thermal_conductivity": {"method": "Cahill and Pohl's formula, for comparison, with the speeds of sound from Voigt's averages of VASP's r²SCAN+rVV10 elastic constants. For those a learned potential proposed how the ions follow a strain.", "known_error": "For about 75 oxides and nitrides, the value at 300 K was a median 1.0 times the measured one, and 0.7 to 1.6 for eight in ten. Such cells' Young's moduli average about a fifth under the measured ones, so the speeds are probably a tenth low.", "longitudinal_and_transverse_speeds_km_per_s": [6.04, 3.17], "at_300_k_w_per_m_k": 1.1, "at_high_temperature_w_per_m_k": 1.3}, "thermodynamics": {"method": "Our harmonic sums over the same r²SCAN+rVV10 modes of our DFT code, at constant volume.", "known_error": "They weren't checked against measurements. They leave out anharmonicity, expansion, the glass transition and the configurational entropy.", "heat_capacity_j_per_g_k": {"100 K": 0.237, "150 K": 0.378, "200 K": 0.491, "250 K": 0.575, "300 K": 0.638, "400 K": 0.719, "500 K": 0.765, "600 K": 0.793}, "vibrational_entropy_at_300_k_j_per_k_and_mole_of_atoms": 17.9, "zero_point_energy_mev_per_atom": 72.7}, "vibrations": {"method": "Our sums over the same harmonic r²SCAN+rVV10 modes and Allen–Feldman diffusivities of our DFT code, with the cells pooled. A participation ratio is 1 where all atoms share a mode's energy equally.", "known_error": "They weren't checked against measurements. In four cells of various glasses, VASP's wavenumbers agreed within about 5 cm⁻¹ (root mean square). So small a cell describes the lowest band poorly, and overstates a localised mode's participation ratio.", "columns": ["per cent of the modes", "their mean diffusivity in mm²/s", "per cent of the conductivity at 300 K", "their mean participation ratio at Γ", "per cent of the infrared intensity at Γ, by the Born charges of every cell"], "by_wavenumber_per_cm": {"0 to 50": [1.1, 1.26, 4.4, 0.13, 0.1], "50 to 100": [5.0, 0.61, 9.6, 0.21, 0.8], "100 to 150": [7.6, 0.532, 12.5, 0.35, 1.6], "150 to 200": [8.4, 0.5, 12.6, 0.45, 3.4], "200 to 250": [9.1, 0.459, 12.0, 0.47, 6.1], "250 to 300": [8.7, 0.432, 10.3, 0.48, 9.0], "300 to 350": [8.2, 0.396, 8.4, 0.46, 10.9], "350 to 400": [7.4, 0.376, 6.8, 0.45, 9.9], "400 to 450": [7.1, 0.352, 5.7, 0.43, 10.2], "450 to 500": [7.1, 0.322, 4.8, 0.42, 10.9], "500 to 550": [6.4, 0.307, 3.8, 0.4, 10.4], "550 to 600": [5.5, 0.292, 2.8, 0.36, 8.3], "600 to 650": [4.8, 0.273, 2.1, 0.32, 7.3], "650 to 700": [3.2, 0.237, 1.1, 0.26, 4.2], "700 to 750": [2.4, 0.297, 0.9, 0.29, 2.0], "750 to 800": [2.9, 0.309, 1.0, 0.28, 2.1], "800 to 850": [2.6, 0.329, 0.8, 0.22, 1.5], "850 to 900": [1.8, 0.258, 0.4, 0.14, 1.0], "900 to 950": [0.7, 0.172, 0.1, 0.06, 0.3]}}, "dielectric_response": {"method": "Perturbation theory in r²SCAN+rVV10 by our DFT code, on a shifted 2×2×2 mesh, with the ions' part from the harmonic modes at Γ. One soft mode can dominate that part in a cell, so these are medians over every cell.", "known_error": "These weren't themselves checked against measurements. In 356 oxide cells both constants were a median 2% above those of a method in VASP, whose static constant erred by about 25% against measured oxides. That one was 1.6 to 1.8 times too high for five of nine films with much La or Zr, and only 0.4 to 0.6 of the four highest measured constants, those of Nb₂O₅, SrTa₂O₆, LaLuO₃ and a bismuth borate.", "electronic_dielectric_constant": 5.25, "static_dielectric_constant": 29.3, "mean_born_charges_e": {"O": -2.6, "Sr": 2.75, "Ti": 5.18}}, "run_times": ["r²SCAN+rVV10 relaxation, perturbation theory with a field and Allen–Feldman sums in our DFT code, 6 runs (98 to 101 atoms): 496 to 625 s each on 16 vCPUs (AMD EPYC, Intel Xeon)."]}